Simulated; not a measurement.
{"formula": "HfNiSn", "space_group": "F-43m", "property": "relaxed structure and ground state", "method": {"name": "MS2", "program": "VASP 6.6.1", "in_general": "The crystal is relaxed with density functional theory in VASP, a plane-wave PAW code, using MS2, a meta-GGA functional, with spin. DFT starts from a learned potential's guess (PET-MAD or PET-OMat) where that lies near the starting structure, and from the starting structure too where the guess goes far. A few collinear magnetic orders are tried wherever a moment survives, and the relaxation keeps the starting symmetry unless such an order lowers it. All this is at 0 K, for perfectly ordered crystals, without zero-point energy, spin–orbit coupling, a Hubbard U or long-range dispersion forces. VASP gives the energies, forces and stresses, and our own optimiser moves the atoms and the cell, with the stress corrected for the finite cutoff. In our tests, runs on one structure settled in states up to 0.17 eV per atom apart, and volumes were up to 8% too small."}, "structure": {"cell": {"a": 6.037}, "sites": [["Hf", "4a", 0, 0, 0], ["Ni", "4c", 0.25, 0.25, 0.25], ["Sn", "4b", 0.5, 0.5, 0.5]], "relaxed_in": "MS2", "starting_structure": "a calculated one from the Materials Project", "before_relaxation": {"space_group": "F-43m", "cell": {"a": 6.069}, "sites": [["Hf", "4a", 0, 0, 0], ["Ni", "4c", 0.25, 0.25, 0.25], ["Sn", "4b", 0.5, 0.5, 0.5]]}}, "values": {"volume_Å3_per_atom": 18.33, "density_g_per_cm3": 10.75, "formation_energy_eV_per_atom": -0.66, "band_gap_eV": 0.41, "least_direct_gap_eV": 1.12, "magnetic_order": "none"}, "notes_on_the_results": {"notes": ["Relaxed HfNiSn: space group F-43m, 3 atoms in the primitive cell, 18.33 Å³ per atom, 10.75 g/cm³", "Neighbours: Hf has 4 Ni at 2.61 Å and 6 Sn at 3.02 Å. Ni has 4 Sn at 2.61 Å and 4 Hf at 2.61 Å. Sn has 4 Ni at 2.61 Å and 6 Hf at 3.02 Å.", "Formation energy: −0.660 eV per atom, from hcp Hf (space group P6_3/mmc), ferromagnetic fcc Ni (space group Fm-3m) and white Sn (space group I4_1/amd; MS2 puts this form 43 meV per atom lower than grey Sn).", "Magnetism: no moments survive from a start with parallel spins.", "Band gap (MS2): 0.41 eV, indirect, from Γ to X. The least direct gap is 1.12 eV, at X."]}, "run_times": {"this_calculation": ["VASP, MS2 single point, 3 runs (3 atoms): from 1.8 min (5×5×5 k-mesh, spin-polarised, light settings) to 3.0 min (8×8×8 k-mesh) on 4 vCPUs, summing to 6.9 min.", "The learned potential PET-OMat, finite-difference Hessian to precondition DFT's relaxation (3 atoms): 11 s on 4 vCPUs (AMD EPYC).", "VASP, MS2 relaxation (3 atoms, 6×6×6 k-mesh, 3 steps): 4.3 min on 4 vCPUs (Intel Xeon).", "VASP, MS2 single point with band energies (3 atoms, 7×7×7 k-mesh, bands at 90 k-points): 5.0 min on 4 vCPUs (Intel Xeon).", "Together these used 65 vCPU-minutes."]}}